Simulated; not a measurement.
{"material": "Zn0.67Mg0.33O with Sr on 8.33% of the cation sites, stress-free", "series": ["Zn0.67Mg0.33O with 4 X on cation sites, in a cell of 48 formula units, stress-free: the element X changes", "Zn0.67Mg0.33O with n Sr on cation sites, in a cell of 48 formula units, stress-free: the number n changes"], "method": "Plane-wave PAW DFT in our DFT code, with static nuclei, in a neutral periodic cell of 48 formula units, Zn28Mg16Sr4O48. Structures were searched with the learned potential PET-MAD, which also proposed the steps, and relaxed on r²SCAN+rVV10's forces at the k-point (¼, ¼, ¼). Values in r²SCAN, PBEsol and LDA are each relaxed again in that functional, on its own lattice, and HSE06's are single points on the r²SCAN+rVV10 structures. Energies, gaps and charges are taken on four k-points that include Γ, after a search for lower electronic states, which also tries spin in the main method, and in the others if the gap is narrow. A gap is between the last filled and the first empty level there, a defect's included. The smooth cutoff is centred at 570 eV, or 510 eV in HSE06. The cell's size and c/a are free, and it keeps its hexagonal shape. The cations are in one fixed quasi-random arrangement. Coordinations are Hoppe's effective ones, with their weighted bond lengths. The dopants' and vacancies' sites aren't searched again in the reversed state, so it can differ in energy. Uniform reversal is a climbing elastic band on which the columns of atoms along c are held in step. The atoms are otherwise free. A barrier is its top over the starting state. That top wasn't tested for a second unstable direction, so a lower way may lie beside it. The polarisation is half the charge that a reversal moves along c, by Berry phases. Those phases, and the images' and the reversed state's energies, are at (¼, ¼, ¼). The steepest slope is the field along c at which the band's own path would run downhill throughout. Nothing is relaxed in a field, so it only estimates the intrinsic coercive field. Real films switch by nuclei and moving walls, at lower fields. The free path holds no atoms, and its barrier depends on the cell's size. It was searched with PET-MAD, on which its way between the saddles rests. The other methods have only the saddle that is highest in the main one.", "known_errors": ["The checks against measurements give mean differences, for r²SCAN+rVV10 unless another method is named. Our marks were set beforehand. A value's is in brackets, and changes between compositions or stresses have to be within 50% of their size, with 80% going the right way.", "The polarisation, against the remanent one of AlScN, AlBN, AlYN, AlGdN, GaScN and ZnMgO films: 7% off on 15 values (mark 10%); the changes are 37% off; 6 of 6 go the right way. This met our marks.", "The steepest slope of a uniform reversal's energy against its polarisation, in stress-free cells, against alloy films' coercive fields: 4.0 times as large on 9 values (mark 50%). This missed our marks. In clamped AlScN it's 6 times. Films switch by nuclei and moving walls.", "That slope's relative changes, against those of coercive fields: the changes are 39% off; 12 of 14 go the right way. This met our marks.", "Barriers have no measured values. Other dopants weren't checked, nor the effects of vacancies.", "VASP's r²SCAN+rVV10 differs by 1% on 6 barriers (of 228 meV per formula unit on average).", "In undoped crystals, on 24 barriers (of 409 meV per formula unit on average), the differences from the RPA are 3% for r²SCAN+rVV10, 4% for r²SCAN, 8% for PBEsol, 4% for LDA and 2% for HSE06.", "The free path is searched twice, the second time harder, and the lower sound one is kept. ", "Our DFT code warns that the Berry phases' mesh is coarse, but 2×2×4 k-points changed 7 polarisations by 0.2% at most.", "Another quasi-random arrangement of the dopants changed 12 uniform barriers by 4% on average, and 19 meV per formula unit at most."], "starting_state": {"r²SCAN+rVV10": {"a_A": 3.302, "c_A": 5.197, "c_over_a": 1.574, "mean_u": 0.3873, "least_and_most_buckling_of_a_column_A": [0.38, 0.64], "volume_per_cation_site_A3": 24.53, "by_element": {"Zn": {"coordination": 4.0, "bond_A": 1.979, "bader_charge_e": 1.27}, "Mg": {"coordination": 4.0, "bond_A": 1.974, "bader_charge_e": 1.73}, "Sr": {"coordination": 4.1, "bond_A": 2.332, "bader_charge_e": 1.52}, "O": {"coordination": 3.8, "bond_A": 1.984, "bader_charge_e": -1.45}}}, "gap_eV": {"r²SCAN+rVV10": 2.13, "HSE06": 3.4}}, "uniform_reversal": {"by the layered hexagonal structure": {"motion": "Each buckled layer flattens, and buckles the other way.", "barrier_meV_per_formula_unit": {"r²SCAN+rVV10": 67.4, "r²SCAN": 76.2, "PBEsol": 71.0, "LDA": 68.4, "HSE06": 85.0}, "polarisation_uC_per_cm2": {"r²SCAN+rVV10": 77.1, "r²SCAN": 76.9, "PBEsol": 77.1, "LDA": 79.1}, "steepest_slope_as_a_field_there_and_back_MV_per_cm": {"r²SCAN+rVV10": [11.8, 13.0], "r²SCAN": [13.2, 14.2], "PBEsol": [12.3, 13.3], "LDA": [12.0, 13.2]}, "reversed_state's_energy_meV_per_formula_unit": {"r²SCAN+rVV10": 1.6, "r²SCAN": 1.4, "PBEsol": 1.0, "LDA": 1.3}, "r²SCAN+rVV10": {"anions'_mean_travel_against_the_cations_A": 1.176, "effective_charge_of_an_anion_over_that_travel_e": -2.01, "images": {"charge_switched_uC_per_cm2": [0.0, 5.8, 13.1, 23.2, 36.6, 54.3, 77.0, 95.7, 115.7, 130.5, 141.2, 148.9, 154.2], "energy_meV_per_formula_unit": [0.0, 5.0, 17.5, 35.0, 52.4, 63.3, 65.3, 67.5, 59.7, 41.0, 20.9, 6.6, 1.6], "largest_force_left_eV_per_A": 0.03}}, "top": {"r²SCAN+rVV10": {"a_A": 3.483, "c_A": 4.499, "c_over_a": 1.292, "mean_u": 0.5247, "least_and_most_buckling_of_a_column_A": [-0.13, -0.07], "volume_per_cation_site_A3": 23.63, "by_element": {"Zn": {"coordination": 4.2, "bond_A": 2.026, "bader_charge_e": 1.29}, "Mg": {"coordination": 4.5, "bond_A": 2.028, "bader_charge_e": 1.74}, "Sr": {"coordination": 4.8, "bond_A": 2.328, "bader_charge_e": 1.5}, "O": {"coordination": 4.2, "bond_A": 2.037, "bader_charge_e": -1.46}}}, "gap_eV": {"r²SCAN+rVV10": 2.03, "HSE06": 3.26}}}}, "lowest_free_path_found": {"search": "PET-MAD relaxed 10 paths, towards 1 reversed state. The one that was kept, by its r²SCAN+rVV10 top, began as the route by the layered hexagonal structure, taken by single columns. It has 20 high summits in PET-MAD, of which r²SCAN+rVV10 refined 1.", "barrier_meV_per_formula_unit": {"r²SCAN+rVV10": 49.5, "r²SCAN": 45.0, "PBEsol": 43.6, "LDA": 49.1, "HSE06": 40.1}, "r²SCAN+rVV10": {"barrier_eV_per_cell": 2.38, "barrier_over_the_lowest_uniform_one": 0.73, "columns_at_the_top": {"under a fifth of the way": 7, "on their way": 1, "over four fifths of the way": 16}}, "top": {"r²SCAN+rVV10": {"a_A": 3.322, "c_A": 5.238, "c_over_a": 1.577, "mean_u": 0.5406, "least_and_most_buckling_of_a_column_A": [-0.66, 0.67], "volume_per_cation_site_A3": 25.03, "by_element": {"Zn": {"coordination": 3.9, "bond_A": 1.975, "bader_charge_e": 1.27}, "Mg": {"coordination": 4.0, "bond_A": 1.971, "bader_charge_e": 1.73}, "Sr": {"coordination": 4.2, "bond_A": 2.342, "bader_charge_e": 1.53}, "O": {"coordination": 3.7, "bond_A": 1.981, "bader_charge_e": -1.45}}}, "gap_eV": {"r²SCAN+rVV10": 2.1, "HSE06": 3.37}}}, "changes": {"from": "ZnO with Mg on 33.3% of the cation sites, stress-free", "the barrier to uniform reversal by the layered hexagonal structure, in meV per formula unit": {"r²SCAN+rVV10": 16.2, "r²SCAN": 16.4, "PBEsol": 11.7, "LDA": 12.0, "HSE06": 15.0, "methods_agree_on_the_sign": "yes"}, "the barrier on the lowest free path found, in meV per formula unit": {"r²SCAN+rVV10": -1.6, "r²SCAN": -14.8, "PBEsol": -15.7, "LDA": -7.2, "HSE06": -29.9, "methods_agree_on_the_sign": "too close to tell", "note": "The two paths differ in kind, as only one has its rows in step at its top."}, "the polarisation that reverses by the layered hexagonal structure, in μC/cm²": {"r²SCAN+rVV10": -5.4, "r²SCAN": -5.3, "PBEsol": -5.5, "LDA": -5.8, "methods_agree_on_the_sign": "yes"}}, "r²SCAN+rVV10_structure_at_the_top_by_the_layered_hexagonal_structure": {"cell_A": [[10.449, 0.0, 0.0], [0.0, 12.065, 0.0], [0.0, 0.0, 8.999]], "fractional_positions": {"Zn": "0.0041 0.9956 0.9658; 0.1688 0.2403 0.9738; 0.0041 0.1597 0.2193; 0.0030 0.9952 0.4676; 0.1715 0.2416 0.4573; 0.0040 0.1486 0.7132; 0.1717 0.9205 0.2176; 0.0003 0.4981 0.4545; 0.9968 0.6741 0.7184; 0.1712 0.9178 0.7154; 0.3372 0.1651 0.2086; 0.4942 0.4178 0.2181; 0.4990 0.2485 0.4593; 0.3308 0.5037 0.9625; 0.4978 0.7595 0.9678; 0.4976 0.9180 0.2163; 0.4949 0.7566 0.4647; 0.5007 0.9177 0.7155; 0.8377 0.2323 0.9706; 0.6635 0.1675 0.2130; 0.6639 0.0007 0.4597; 0.8345 0.2338 0.4584; 0.6584 0.1592 0.7167; 0.8308 0.9292 0.2145; 0.6617 0.5030 0.4570; 0.8273 0.7609 0.4765; 0.6609 0.6770 0.7024; 0.8280 0.9257 0.7183", "Mg": "0.1736 0.4104 0.2146; 0.0028 0.4979 0.9807; 0.1684 0.7536 0.9551; 0.1736 0.7550 0.4793; 0.3319 0.9981 0.9651; 0.4981 0.2481 0.9687; 0.3342 0.0023 0.4671; 0.3401 0.1600 0.7217; 0.4957 0.4153 0.7047; 0.3386 0.6697 0.2152; 0.3371 0.5047 0.4627; 0.3404 0.6707 0.7152; 0.6634 0.0015 0.9725; 0.8365 0.4021 0.2195; 0.8306 0.7649 0.9568; 0.6594 0.6806 0.2302", "Sr": "0.1663 0.4068 0.7161; 0.9961 0.6767 0.2247; 0.8248 0.4008 0.7116; 0.6647 0.5091 0.9668", "O": "0.0029 0.9946 0.2322; 0.1726 0.2431 0.2225; 0.0057 0.1629 0.4697; 0.1679 0.4134 0.4564; 0.0021 0.9873 0.7268; 0.1666 0.2169 0.7341; 0.0048 0.1585 0.9882; 0.1717 0.4129 0.9926; 0.0024 0.4839 0.2153; 0.1903 0.7625 0.2370; 0.0005 0.6669 0.4922; 0.1701 0.9198 0.4812; 0.9923 0.5165 0.7474; 0.1731 0.7521 0.7231; 0.9966 0.6769 0.9666; 0.1690 0.9164 0.9772; 0.3344 0.0045 0.2315; 0.4986 0.2511 0.2195; 0.3375 0.1669 0.4875; 0.4968 0.4115 0.4737; 0.3369 0.9966 0.7269; 0.5021 0.2515 0.7344; 0.3373 0.1614 0.9694; 0.4778 0.4083 0.9761; 0.3345 0.5055 0.2356; 0.4942 0.7558 0.2311; 0.3354 0.6690 0.4812; 0.5004 0.9211 0.4749; 0.3488 0.5107 0.7163; 0.4996 0.7563 0.7268; 0.3331 0.6684 0.9750; 0.4959 0.9216 0.9824; 0.6619 0.0040 0.2189; 0.8334 0.2362 0.2314; 0.6617 0.1652 0.4762; 0.8371 0.4093 0.4531; 0.6603 0.9979 0.7393; 0.8352 0.2099 0.7265; 0.6639 0.1676 0.9791; 0.8496 0.3961 0.9936; 0.6656 0.5033 0.2370; 0.8101 0.7729 0.2386; 0.6632 0.6730 0.4653; 0.8304 0.9267 0.4842; 0.6446 0.5152 0.7046; 0.8254 0.7575 0.7225; 0.6662 0.6968 0.9927; 0.8342 0.9266 0.9752"}}, "run_times": ["one route's r²SCAN+rVV10 relaxations and elastic bands in our DFT code, with starts and steps from PET-MAD (96 atoms): 1,039 s on 8 vCPUs (Intel Xeon).", "a search for paths with PET-MAD, and its r²SCAN+rVV10 saddles in our DFT code, 2 runs (96 atoms): 1,908 to 5,644 s each on 16 vCPUs (AMD EPYC, Intel Xeon).", "r²SCAN+rVV10 single points in our DFT code, with a search for lower electronic states and Bader charges (96 atoms): 846 s on 8 vCPUs (Intel Xeon).", "the phases, bands and saddle relaxed again in r²SCAN, in our DFT code, with steps from PET-MAD (96 atoms): 878 s on 8 vCPUs (Intel Xeon).", "r²SCAN single points in our DFT code, with a search for lower electronic states (96 atoms): 195 s on 8 vCPUs (Intel Xeon).", "the phases, bands and saddle relaxed again in PBEsol, in our DFT code, with steps from PET-MAD (96 atoms): 677 s on 8 vCPUs (Intel Xeon).", "PBEsol single points in our DFT code, with a search for lower electronic states (96 atoms): 144 s on 8 vCPUs (Intel Xeon).", "the phases, bands and saddle relaxed again in LDA, in our DFT code, with steps from PET-MAD (96 atoms): 337 s on 8 vCPUs (Intel Xeon).", "LDA single points in our DFT code, with a search for lower electronic states (96 atoms): 174 s on 8 vCPUs (Intel Xeon).", "HSE06 single points in our DFT code, with a search for lower electronic states (96 atoms): 41 s on one H100.", "r²SCAN+rVV10 single points in our DFT code, with a search for lower electronic states and Berry phases (96 atoms): 170 s on 8 vCPUs (AMD EPYC).", "r²SCAN single points in our DFT code, with a search for lower electronic states and Berry phases (96 atoms): 179 s on 8 vCPUs (AMD EPYC).", "PBEsol single points in our DFT code, with a search for lower electronic states and Berry phases (96 atoms): 147 s on 8 vCPUs (AMD EPYC).", "LDA single points in our DFT code, with a search for lower electronic states and Berry phases (96 atoms): 122 s on 8 vCPUs (AMD EPYC)."]}